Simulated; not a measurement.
{"formula": "Rh2PtIn", "space_group": "I4/mmm", "property": "relaxed structure and formation energy", "method": {"name": "r²SCAN", "program": "dft", "known_error": "On alloys and other crystals with few anions or none in our tests, it missed measured formation enthalpies by 0.05 eV per atom and volumes by 1.5% on average. Its competing phases and elements may have used any of our builds. Put on one zero, their energies agreed within 0.13 meV per atom in nine of ten, but about one magnetic run in fifty ended in another state."}, "notes": ["A learned potential took the relaxation's first steps, and DFT finished it. No distortion of lower symmetry was looked for, except any that an order of spins or orbitals brings, so the crystal may be unstable against one.", "The values with spin–orbit coupling rest on a further run, with no atom moved and the spins started along c. All the others leave it out.", "The hull is built from a list of measured and predicted phases of these elements, in the same method. Most of those were relaxed by a learned potential and then loosely by DFT, which in a few left the potential's cell as it was.", "In our tests the cohesive energies of 22 transition metals missed by 0.4 eV per atom on average, and a compound carries its elements' errors in proportion.", "The states at the Fermi level are averaged over about 0.1 eV.", "The formation energy is relative to fcc Rh, fcc Pt and tetragonal In.", "Our list of phases has no other structure of this formula, so none was compared.", "The magnetic orders were compared without spin–orbit coupling, which is strong on Rh, and can change which is lowest."], "caution": "Some of these results are doubtful; see the notes after them.", "structure": {"cell": {"a": 4.039, "c": 7.6}, "sites": [["Rh", "4d", 0, 0.5, 0.25], ["Pt", "2a", 0, 0, 0], ["In", "2b", 0, 0, 0.5]], "relaxed_in": "r²SCAN", "before_relaxation": {"source": "a calculated one from the Alexandria database", "space_group": "I4/mmm", "cell": {"a": 4.073, "c": 7.677}, "sites": [["Rh", "4d", 0, 0.5, 0.25], ["Pt", "2a", 0, 0, 0], ["In", "2b", 0, 0, 0.5]]}}, "values": {"formation_energy_eV_per_atom": -0.258, "energy_above_hull_meV_per_atom": 71, "cohesive_energy_eV_per_atom": 5.0, "band_gap_eV": 0.0, "states_at_fermi_level_per_eV_per_atom": 0.96, "unenhanced_sommerfeld_coefficient_mJ_per_K2_per_mol_of_atoms": 2.27, "density_g_per_cm3": 13.81, "volume_Å3_per_atom": 15.5, "magnetic_order": "ferromagnetic", "kind_of_order_is_decided_in_this_method": true, "net_moment_μB_per_formula_unit": 0.85, "formation_energy_with_spin_orbit_eV_per_atom": -0.258, "band_gap_with_spin_orbit_eV": 0.0, "states_at_fermi_level_with_spin_orbit_per_eV_per_atom": 1.21, "dimensions_of_bonding": 3, "is_polar": false, "nearest_neighbours_Å": {"Rh–In": 2.77, "Rh–Pt": 2.77}, "neighbours": {"Rh": "4 Pt at 2.77 Å, 4 In at 2.77 Å and 4 Rh at 2.86 Å [cuboctahedron]", "Pt": "8 Rh at 2.77 Å and 4 In at 2.86 Å [cuboctahedron]", "In": "8 Rh at 2.77 Å and 4 Pt at 2.86 Å [cuboctahedron]"}, "lowest_mixture_of_other_formulas": [{"formula": "Pt3In2", "space_group": "P6_3/mmc", "share_of_atoms": 0.417, "formation_energy_eV_per_atom": -0.583, "structure_is_from": "the Materials Project"}, {"formula": "Rh", "share_of_atoms": 0.417}, {"formula": "RhIn", "space_group": "Pm-3m", "share_of_atoms": 0.167, "formation_energy_eV_per_atom": -0.515, "structure_is_from": "the Materials Project"}], "energy_above_that_mixture_meV_per_atom": 71}, "notes_on_the_results": {"notes": ["DFT often gives a metal weak moments that the real one lacks, so this one's may not be real.", "Spin–orbit coupling's change in the states at the Fermi level is so large that it may come from a sharp peak in the density of states, and is then unreliable.", "Spin–orbit coupling takes its largest spin moment from 0.33 to 0.20 μB."]}, "run_times": {"relaxation_and_ground_state": ["The learned potential PET-MAD, first guess at the structure, which DFT may not use (4 atoms): 11 s on 4 vCPUs (AMD EPYC).", "r²SCAN single point, 11 runs: from 9 s (4 atoms, 128 k-points, spin-polarised) to 28 s (8 atoms, 288 k-points, spin-polarised, light settings) on 4 vCPUs (Intel Xeon), summing to 3.2 min.", "r²SCAN relaxation (4 atoms, 600 k-points, spin-polarised, 4 steps): 17 s on 4 vCPUs (Intel Xeon).", "r²SCAN relaxation, 2 runs (4 atoms, 3,456 k-points, 5 steps): 12 s and 27 s (spin-polarised) on 16 vCPUs (Intel Xeon).", "r²SCAN single point with band energies (4 atoms, 3,456 k-points, bands at 301 k-points, spin-polarised): 14 s on 16 vCPUs (Intel Xeon).", "r²SCAN single point with density of states (4 atoms, 14×14×14 k-mesh, spin-polarised): 11 s on 16 vCPUs (Intel Xeon).", "r²SCAN+SOC single point with density of states (4 atoms, 14×14×14 k-mesh): 28 s on 16 vCPUs (Intel Xeon).", "Together these used 39 vCPU-minutes."]}}